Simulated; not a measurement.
{"material": "amorphous Pb₃₈Nb₃₂Bi₃₀ oxide", "family": "optical oxide films and glasses", "design": {"base": "Bi", "second": "Nb", "second_percent": 32, "third": "Pb", "third_percent": 38, "fourth": null, "fourth_percent": 0}, "nominal_atomic_percent": {"Bi": 11.41, "Nb": 12.17, "O": 61.98, "Pb": 14.45}, "method": "One cell of this glass, which learned potentials quenched from the melt and DFT then relaxed. One cell's values scatter about the glass's. Springs kept the hot anions from pairing. So fast a quench leaves more disorder than a real glass has, and the composition may really crystallise or unmix. VASP then calculated the cells in r²SCAN+rVV10 at one k-point, without spin. A cell counts as relaxed if no force is over 0.15 eV/Å. A learned potential proposes how the ions follow a strain or a field, and directions in which it slides are pinned. That can leave one cell's modulus a fifth too high. The moduli are Voigt's averages, an upper bound. Neighbours are counted within 1.32 times the cation's usual distance to its three nearest anions, and their means are over the cations. The mean bond length averages each kind of bond's median. The formation energy is from the elements' crystals and molecules, whose runs had their own cutoff and k-meshes, with no correction. The electrons' responses are plain r²SCAN's. The spectrum is of independent electrons on a finer mesh, with the empty bands raised by HSE06's shift. Tauc's line is fitted where α is 30,000 to 200,000 per cm, and no gap is given where it ends well below the cells' lowest transitions. The index is at 633 nm, from ε∞ in a finite field, with that spectrum's dispersion.", "check_against_measurements": {"summary": "Against measurements on dense films and bulk glasses of oxides and oxynitrides, this method's mean error, and its root-mean-square error in a change, were: density 1% low and 5% (45 cases); Young's modulus 18% low and 21% (29 cases); index 1% high and 3% (34 cases); dielectric constant κ 3% low and 37% (76 cases); Tauc gap 13% low and 23% (31 cases, and 1 with no value). Over amorphous materials of all sorts, they were 1% high and 2% for 50 bond lengths, and 1% high and 13% for 53 coordination numbers. No formation energy or thermal conductivity was compared.", "properties": {"density": {"bar": "met", "least_change_taken_as_resolved": "12%"}, "Young's modulus": {"bar": "missed, with an error in a change of 21% (23% among films), against a bar of 11% and 64% for predicting no change", "least_change_taken_as_resolved": "26%"}, "refractive index": {"bar": "missed, with an error in a change of 4.1% among films, against a bar of 3.5% and 19% for predicting no change", "least_change_taken_as_resolved": "7%"}, "dielectric constant κ": {"bar": "missed, with an error in a change of 37% (45% among films), against a bar of 15% and 90% for predicting no change", "least_change_taken_as_resolved": "57%"}, "Tauc gap": {"bar": "missed, with an error in a change of 23%, against a bar of 9% and 39% for predicting no change", "least_change_taken_as_resolved": "26%"}, "mean bond length": {"bar": "missed, with an error in a change of 2.7% among films, against a bar of 2% and 22% for predicting no change", "least_change_taken_as_resolved": "4%"}, "mean coordination number": {"bar": "missed, with an error in a change of 13% (15% among films), against a bar of 10% and 69% for predicting no change", "least_change_taken_as_resolved": "17%"}}}, "atoms_in_the_cell": {"Bi": 12, "Nb": 12, "O": 63, "Pb": 15}, "density_g_per_cm3": 7.292, "youngs_modulus_gpa": 35.633, "mean_coordination": 5.359, "mean_bond_length_angstrom": 2.273, "formation_energy_ev_per_atom": -1.967, "bulk_modulus_gpa": 35.232, "shear_modulus_gpa": 13.382, "failures": [], "structure_from_the_learned_potential": {"cubic_cell_side_angstrom": 12.121, "positions_angstrom": {"Bi": [[2.381, 2.267, 1.127], [4.877, 7.077, 3.42], [5.791, 10.374, 10.377], [6.961, 2.573, 6.242], [6.614, 5.329, 9.635], [0.999, 9.521, 11.469], [9.284, 11.471, 10.713], [6.861, 3.418, 2.297], [0.802, 6.389, 5.478], [9.736, 7.765, 11.462], [8.885, 0.325, 3.391], [3.576, 10.453, 1.532]], "Nb": [[10.88, 1.537, 0.885], [3.909, 3.345, 4.259], [7.692, 5.528, 5.257], [7.789, 11.558, 7.249], [3.446, 8.499, 8.404], [0.308, 8.78, 8.045], [5.794, 10.837, 4.595], [6.95, 6.502, 0.584], [9.338, 3.885, 11.552], [0.676, 8.356, 2.521], [11.493, 0.051, 6.724], [3.109, 3.559, 9.707]], "O": [[3.231, 2.287, 11.33], [2.148, 4.518, 8.388], [9.51, 11.108, 6.768], [3.114, 9.744, 11.702], [11.232, 8.501, 9.369], [11.112, 1.941, 6.45], [0.43, 9.515, 4.045], [1.212, 10.011, 1.519], [7.348, 10.447, 8.634], [7.095, 9.991, 5.807], [10.589, 3.441, 0.987], [4.85, 3.929, 9.232], [5.509, 10.938, 0.597], [11.101, 1.163, 2.695], [8.441, 1.902, 2.102], [4.367, 7.782, 6.888], [10.036, 11.966, 0.507], [8.681, 7.28, 1.23], [6.121, 5.771, 2.219], [0.51, 1.42, 0.278], [11.692, 4.819, 6.09], [6.474, 5.011, 6.787], [7.863, 6.806, 10.888], [6.222, 0.188, 6.289], [8.678, 9.584, 11.52], [8.648, 5.163, 3.68], [2.312, 7.561, 2.404], [8.748, 6.832, 6.12], [11.556, 7.529, 6.652], [7.989, 3.827, 10.131], [1.783, 7.487, 7.747], [9.819, 2.037, 11.142], [1.419, 7.501, 11.21], [3.95, 5.249, 4.476], [4.136, 7.482, 9.746], [7.295, 11.912, 11.058], [4.755, 0.095, 10.235], [4.033, 11.236, 4.982], [4.414, 10.089, 8.394], [8.804, 4.061, 6.226], [11.953, 10.143, 6.883], [1.192, 0.338, 6.321], [6.404, 6.951, 4.889], [5.767, 5.445, 11.573], [2.52, 1.955, 8.806], [8.204, 1.096, 8.038], [1.764, 9.627, 9.02], [2.12, 3.008, 4.243], [10.458, 5.149, 10.9], [6.475, 3.725, 4.426], [11.863, 6.933, 3.732], [4.465, 2.753, 2.574], [11.52, 8.001, 1.189], [11.194, 0.307, 8.562], [6.592, 12.013, 3.431], [6.008, 8.088, 0.777], [8.157, 4.657, 0.721], [4.363, 2.493, 5.881], [3.188, 0.361, 1.03], [5.608, 9.376, 3.424], [11.02, 11.675, 4.834], [8.547, 1.574, 5.035], [2.371, 4.812, 11.035]], "Pb": [[6.739, 8.162, 7.035], [10.315, 3.199, 4.692], [2.518, 0.255, 10.354], [4.247, 5.399, 6.9], [5.688, 1.044, 12.071], [10.134, 5.732, 7.496], [0.686, 5.829, 9.889], [7.298, 9.84, 1.509], [10.019, 2.266, 8.636], [1.333, 2.773, 6.688], [3.9, 0.22, 6.997], [0.828, 11.793, 3.77], [10.308, 5.822, 2.197], [3.45, 6.78, 11.95], [10.497, 9.354, 5.156]]}}, "structure_relaxed_by_dft": {"cubic_cell_side_angstrom": 12.079, "positions_angstrom": {"Bi": [[2.307, 2.294, 1.206], [4.922, 7.143, 3.318], [5.776, 10.392, 10.402], [6.935, 2.533, 6.354], [6.587, 5.405, 9.537], [1.028, 9.451, 11.237], [9.218, 11.476, 10.814], [6.962, 3.367, 2.513], [1.054, 6.047, 5.28], [9.647, 7.749, 11.475], [8.865, 0.297, 3.38], [3.508, 10.362, 1.51]], "Nb": [[10.781, 1.586, 1.011], [3.874, 3.578, 4.382], [7.625, 5.452, 5.195], [7.747, 11.513, 7.217], [3.572, 8.562, 8.302], [0.45, 8.532, 7.814], [5.72, 11.026, 4.572], [6.866, 6.363, 0.621], [9.228, 3.864, 11.511], [0.695, 8.172, 2.388], [11.452, 12.042, 6.694], [3.111, 3.584, 9.709]], "O": [[3.202, 2.316, 11.371], [2.079, 4.489, 8.393], [9.457, 11.093, 6.729], [3.135, 9.72, 11.572], [11.463, 7.958, 9.172], [10.979, 1.804, 6.366], [0.401, 9.32, 3.906], [1.132, 9.821, 1.364], [7.368, 10.463, 8.659], [7.048, 10.122, 5.759], [10.559, 3.51, 1.003], [4.836, 3.98, 9.175], [5.491, 10.848, 0.665], [11.179, 1.228, 2.808], [8.647, 1.881, 2.027], [4.649, 7.894, 6.807], [9.951, 11.931, 0.681], [8.623, 7.116, 1.218], [6.005, 5.558, 2.194], [0.43, 1.448, 0.307], [11.733, 4.65, 6.097], [6.521, 5.327, 6.797], [7.759, 6.82, 10.893], [6.183, 0.312, 6.264], [8.51, 9.593, 11.62], [8.35, 4.724, 3.533], [2.405, 7.495, 2.273], [8.985, 6.641, 5.708], [11.713, 7.356, 6.425], [8.019, 3.895, 9.995], [2.084, 7.575, 7.296], [9.736, 2.037, 11.16], [1.38, 7.401, 11.204], [4.034, 5.506, 4.597], [4.18, 7.473, 9.622], [7.227, 11.99, 11.043], [4.692, 0.14, 10.338], [3.953, 11.435, 4.877], [4.47, 10.173, 8.37], [8.731, 4.013, 6.222], [11.851, 9.995, 6.882], [1.191, 0.228, 6.263], [6.6, 7.027, 4.67], [5.69, 5.443, 11.483], [2.572, 1.944, 8.86], [8.183, 1.158, 7.946], [1.822, 9.442, 8.94], [1.996, 3.741, 4.507], [10.312, 5.292, 11.083], [6.154, 3.759, 4.613], [12.051, 6.637, 3.576], [4.144, 2.844, 2.708], [11.392, 7.703, 1.185], [11.171, 0.28, 8.535], [6.567, 0.026, 3.324], [5.935, 7.948, 1.047], [7.962, 4.476, 0.711], [4.026, 2.524, 5.928], [3.129, 0.349, 1.064], [5.503, 9.499, 3.51], [10.989, 11.498, 4.787], [8.379, 1.704, 4.903], [2.387, 4.785, 11.07]], "Pb": [[6.906, 8.151, 6.845], [10.308, 3.155, 4.659], [2.465, 0.294, 10.441], [4.227, 5.589, 6.962], [5.605, 1.071, 0.097], [10.199, 5.729, 7.353], [0.491, 5.703, 10.041], [7.244, 9.769, 1.634], [10.049, 2.255, 8.549], [1.348, 2.843, 6.727], [3.71, 0.312, 6.975], [0.822, 11.663, 3.73], [10.289, 5.681, 2.219], [3.446, 6.75, 11.882], [10.497, 9.182, 5.097]]}}, "run_times": ["melt and quench on the learned potential PET-MAD-S 1.6 (with VASP's single points, to correct its pressure), 6 runs (101 to 102 atoms): 4,554 to 9,589 s each on 4 vCPUs (AMD EPYC, Intel Xeon).", "r²SCAN+rVV10 relaxation in VASP, 6 runs (101 to 102 atoms): 917 to 3,108 s each on 16 vCPUs (AMD EPYC, Intel Xeon).", "r²SCAN response to a field in VASP, with no result: 20,290 s on 16 vCPUs (AMD EPYC).", "r²SCAN+rVV10 elastic constants in VASP, 6 runs (101 to 102 atoms): 1,382 to 2,046 s each on 16 vCPUs (AMD EPYC, Intel Xeon).", "HSE06 levels in VASP, 4 runs (101 to 102 atoms): 337 to 586 s each on 16 vCPUs (AMD EPYC, Intel Xeon).", "r²SCAN optical spectrum in VASP, 4 runs (101 to 102 atoms): 1,023 to 1,233 s each on 16 vCPUs (AMD EPYC).", "r²SCAN response to a field in VASP, 3 runs (101 to 102 atoms): 2,780 to 15,254 s each on 16 vCPUs (AMD EPYC).", "a step, with no result, 2 runs: 8,698 to 10,528 s each on 16 vCPUs (AMD EPYC).", "r²SCAN+rVV10 force constants in VASP (102 atoms): 1,048 s on 16 vCPUs (Intel Xeon)."]}